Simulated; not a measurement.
{"series": "Wet etching by water, with 3 further water molecules: Si(GeH₃)–H, with H or OH on the centre", "what_changes": "the number of OH groups on the centre", "about": "These values are gathered from the members' own records, and the series may have further members that aren't given here. A pair of members is compared in the methods that have both. The methods disagree on it if two put it in opposite orders, each by more than any stated margin, and it's otherwise too close to tell if one is within that margin. Signs are counted likewise. A percentage is null where the mean size is within the margin. Agreement between methods doesn't show that they're right.", "quantities": [{"quantity": "the free-energy barrier at 25 °C, in kJ/mol, as the largest rise from the separate reactants, their complex or an intermediate", "methods_and_checks": ["Each cluster is a free molecule, whose name gives the bond that breaks after a dash, or as atoms 1 and 2 of its SMILES, and one step's rate isn't a film's etch rate. The functionals' values are def2-TZVPD single points by PySCF 2.15.1, in SMD water unless another continuum is named, on B3LYP-D4's structures, which a learned potential proposed, and with B3LYP-D4's vibrations. Any CCSD(T) is Psi4 1.11's DLPNO, with MP2's correction to the basis limit and ωB97M-V's solvation. The separate reactants are the cluster alone, and the etchant with its waters, each at 1 mol/L but for water, which is pure. Every method's barrier is along the path whose top is the lowest found by ωB97M-V, though it may start from a minimum beside that path, and every method's highest free energy is on that same path, which needn't be the lowest by the other methods. These calculations missed their check against measurements. ωB97M-V's barriers are 13 kJ/mol (17%) off on average for molecules in water, and order 49 of 53 clearly different pairs rightly, but its differences are about as far off as the measured ones are large. Against films' etch rates it's 27 kJ/mol (30%) off for Si, Ge and their compounds, and 44 (54%) too low for metals' oxides. It orders only 24 of 35 clear pairs of films rightly, and wrongly makes nitride faster than silica in dilute HF, and Ge slower than Si in H₂O₂."], "members": [{"member": "SiH₂(GeH₃)–H", "note": "Direct.", "ωB97M-V": 130.4, "PBE0-D3(BJ)": 120.0, "r²SCAN-D4": 112.2, "LC-ωPBE-D3(BJ)": 128.1, "CCSD(T)": 145.2, "ωB97M-V in C-PCM": 138.1}, {"member": "SiH(GeH₃)(OH)–H", "note": "Associative.", "ωB97M-V": 108.2, "PBE0-D3(BJ)": 93.8, "r²SCAN-D4": 79.9, "LC-ωPBE-D3(BJ)": 109.2, "CCSD(T)": 116.6, "ωB97M-V in C-PCM": 108.2}, {"member": "Si(GeH₃)(OH)₂–H", "note": "Associative.", "ωB97M-V": 100.7, "PBE0-D3(BJ)": 87.9, "r²SCAN-D4": 74.2, "LC-ωPBE-D3(BJ)": 101.3, "ωB97M-V in C-PCM": 102.1}], "agreement": {"margin": 4.0, "all methods": {"on_each_member's_sign": {"agree": 3, "disagree": 0}, "on_each_pair's_order": {"agree": 3, "disagree": 0}}, "PBE0-D3(BJ) against ωB97M-V": {"on_each_member's_sign": {"agree": 3, "disagree": 0}, "on_each_pair's_order": {"agree": 3, "disagree": 0}, "mean_difference": -12.5, "mean_absolute_difference_as_percent_of_the_mean_size": 11.1, "mean_absolute_difference_in_changes_between_members_as_percent_of_their_mean_size": 13.5}, "r²SCAN-D4 against ωB97M-V": {"on_each_member's_sign": {"agree": 3, "disagree": 0}, "on_each_pair's_order": {"agree": 3, "disagree": 0}, "mean_difference": -24.3, "mean_absolute_difference_as_percent_of_the_mean_size": 21.5, "mean_absolute_difference_in_changes_between_members_as_percent_of_their_mean_size": 34.0}, "LC-ωPBE-D3(BJ) against ωB97M-V": {"on_each_member's_sign": {"agree": 3, "disagree": 0}, "on_each_pair's_order": {"agree": 3, "disagree": 0}, "mean_difference": -0.233, "mean_absolute_difference_as_percent_of_the_mean_size": 1.1, "mean_absolute_difference_in_changes_between_members_as_percent_of_their_mean_size": 11.1}, "ωB97M-V in C-PCM against ωB97M-V": {"on_each_member's_sign": {"agree": 3, "disagree": 0}, "on_each_pair's_order": {"agree": 3, "disagree": 0}, "mean_difference": 3.03, "mean_absolute_difference_as_percent_of_the_mean_size": 2.7, "mean_absolute_difference_in_changes_between_members_as_percent_of_their_mean_size": 25.9}, "CCSD(T) against ωB97M-V": {"on_each_member's_sign": {"agree": 2, "disagree": 0}, "on_each_pair's_order": {"agree": 1, "disagree": 0}, "mean_difference": 11.6, "mean_absolute_difference_as_percent_of_the_mean_size": 9.7, "mean_absolute_difference_in_changes_between_members_as_percent_of_their_mean_size": 28.8}}}, {"quantity": "the path's highest free energy above the separate reactants at 25 °C, in kJ/mol", "methods_and_checks": ["Each cluster is a free molecule, whose name gives the bond that breaks after a dash, or as atoms 1 and 2 of its SMILES, and one step's rate isn't a film's etch rate. The functionals' values are def2-TZVPD single points by PySCF 2.15.1, in SMD water unless another continuum is named, on B3LYP-D4's structures, which a learned potential proposed, and with B3LYP-D4's vibrations. Any CCSD(T) is Psi4 1.11's DLPNO, with MP2's correction to the basis limit and ωB97M-V's solvation. The separate reactants are the cluster alone, and the etchant with its waters, each at 1 mol/L but for water, which is pure. Every method's barrier is along the path whose top is the lowest found by ωB97M-V, though it may start from a minimum beside that path, and every method's highest free energy is on that same path, which needn't be the lowest by the other methods. These calculations missed their check against measurements. ωB97M-V's barriers are 13 kJ/mol (17%) off on average for molecules in water, and order 49 of 53 clearly different pairs rightly, but its differences are about as far off as the measured ones are large. Against films' etch rates it's 27 kJ/mol (30%) off for Si, Ge and their compounds, and 44 (54%) too low for metals' oxides. It orders only 24 of 35 clear pairs of films rightly, and wrongly makes nitride faster than silica in dilute HF, and Ge slower than Si in H₂O₂."], "members": [{"member": "SiH₂(GeH₃)–H", "ωB97M-V": 130.4, "PBE0-D3(BJ)": 120.0, "r²SCAN-D4": 112.2, "LC-ωPBE-D3(BJ)": 128.1, "CCSD(T)": 145.2, "ωB97M-V in C-PCM": 138.1}, {"member": "SiH(GeH₃)(OH)–H", "ωB97M-V": 108.2, "PBE0-D3(BJ)": 93.8, "r²SCAN-D4": 79.9, "LC-ωPBE-D3(BJ)": 109.2, "CCSD(T)": 116.6, "ωB97M-V in C-PCM": 108.2}, {"member": "Si(GeH₃)(OH)₂–H", "ωB97M-V": 100.7, "PBE0-D3(BJ)": 87.9, "r²SCAN-D4": 74.2, "LC-ωPBE-D3(BJ)": 101.3, "ωB97M-V in C-PCM": 102.1}], "agreement": {"margin": 4.0, "all methods": {"on_each_member's_sign": {"agree": 3, "disagree": 0}, "on_each_pair's_order": {"agree": 3, "disagree": 0}}, "PBE0-D3(BJ) against ωB97M-V": {"on_each_member's_sign": {"agree": 3, "disagree": 0}, "on_each_pair's_order": {"agree": 3, "disagree": 0}, "mean_difference": -12.5, "mean_absolute_difference_as_percent_of_the_mean_size": 11.1, "mean_absolute_difference_in_changes_between_members_as_percent_of_their_mean_size": 13.5}, "r²SCAN-D4 against ωB97M-V": {"on_each_member's_sign": {"agree": 3, "disagree": 0}, "on_each_pair's_order": {"agree": 3, "disagree": 0}, "mean_difference": -24.3, "mean_absolute_difference_as_percent_of_the_mean_size": 21.5, "mean_absolute_difference_in_changes_between_members_as_percent_of_their_mean_size": 34.0}, "LC-ωPBE-D3(BJ) against ωB97M-V": {"on_each_member's_sign": {"agree": 3, "disagree": 0}, "on_each_pair's_order": {"agree": 3, "disagree": 0}, "mean_difference": -0.233, "mean_absolute_difference_as_percent_of_the_mean_size": 1.1, "mean_absolute_difference_in_changes_between_members_as_percent_of_their_mean_size": 11.1}, "ωB97M-V in C-PCM against ωB97M-V": {"on_each_member's_sign": {"agree": 3, "disagree": 0}, "on_each_pair's_order": {"agree": 3, "disagree": 0}, "mean_difference": 3.03, "mean_absolute_difference_as_percent_of_the_mean_size": 2.7, "mean_absolute_difference_in_changes_between_members_as_percent_of_their_mean_size": 25.9}, "CCSD(T) against ωB97M-V": {"on_each_member's_sign": {"agree": 2, "disagree": 0}, "on_each_pair's_order": {"agree": 1, "disagree": 0}, "mean_difference": 11.6, "mean_absolute_difference_as_percent_of_the_mean_size": 9.7, "mean_absolute_difference_in_changes_between_members_as_percent_of_their_mean_size": 28.8}}}, {"quantity": "the free energy of the whole reaction with the neutral reagent, between separate molecules with no explicit water at 25 °C, in kJ/mol", "methods_and_checks": ["Each cluster is a free molecule, whose name gives the bond that breaks after a dash, or as atoms 1 and 2 of its SMILES, and one step's rate isn't a film's etch rate. The functionals' values are def2-TZVPD single points by PySCF 2.15.1, in SMD water unless another continuum is named, on B3LYP-D4's structures, which a learned potential proposed, and with B3LYP-D4's vibrations. Any CCSD(T) is Psi4 1.11's DLPNO, with MP2's correction to the basis limit and ωB97M-V's solvation. The separate reactants are the cluster alone, and the etchant with its waters, each at 1 mol/L but for water, which is pure.", "Against eight measured equilibria, ωB97M-V's net reactions are 28 kJ/mol (109%) too favourable for the four in which HF replaces a borate's OH, and 6 (47%) off on average for the rest."], "members": [{"member": "SiH₂(GeH₃)–H", "ωB97M-V": -49.7, "PBE0-D3(BJ)": -42.6, "r²SCAN-D4": -54.0, "LC-ωPBE-D3(BJ)": -45.7, "CCSD(T)": -48.7, "ωB97M-V in C-PCM": -57.1}, {"member": "SiH(GeH₃)(OH)–H", "ωB97M-V": -80.2, "PBE0-D3(BJ)": -72.7, "r²SCAN-D4": -85.0, "LC-ωPBE-D3(BJ)": -76.0, "CCSD(T)": -78.9, "ωB97M-V in C-PCM": -87.4}, {"member": "Si(GeH₃)(OH)₂–H", "ωB97M-V": -90.4, "PBE0-D3(BJ)": -83.0, "r²SCAN-D4": -96.7, "LC-ωPBE-D3(BJ)": -85.9, "CCSD(T)": -88.9, "ωB97M-V in C-PCM": -98.1}], "agreement": {"margin": 4.0, "all methods": {"on_each_member's_sign": {"agree": 3, "disagree": 0}, "on_each_pair's_order": {"agree": 3, "disagree": 0}}, "PBE0-D3(BJ) against ωB97M-V": {"on_each_member's_sign": {"agree": 3, "disagree": 0}, "on_each_pair's_order": {"agree": 3, "disagree": 0}, "mean_difference": 7.33, "mean_absolute_difference_as_percent_of_the_mean_size": 10.0, "mean_absolute_difference_in_changes_between_members_as_percent_of_their_mean_size": 1.0}, "r²SCAN-D4 against ωB97M-V": {"on_each_member's_sign": {"agree": 3, "disagree": 0}, "on_each_pair's_order": {"agree": 3, "disagree": 0}, "mean_difference": -5.13, "mean_absolute_difference_as_percent_of_the_mean_size": 7.0, "mean_absolute_difference_in_changes_between_members_as_percent_of_their_mean_size": 4.9}, "LC-ωPBE-D3(BJ) against ωB97M-V": {"on_each_member's_sign": {"agree": 3, "disagree": 0}, "on_each_pair's_order": {"agree": 3, "disagree": 0}, "mean_difference": 4.23, "mean_absolute_difference_as_percent_of_the_mean_size": 5.8, "mean_absolute_difference_in_changes_between_members_as_percent_of_their_mean_size": 1.2}, "CCSD(T) against ωB97M-V": {"on_each_member's_sign": {"agree": 3, "disagree": 0}, "on_each_pair's_order": {"agree": 3, "disagree": 0}, "mean_difference": 1.27, "mean_absolute_difference_as_percent_of_the_mean_size": 1.7, "mean_absolute_difference_in_changes_between_members_as_percent_of_their_mean_size": 1.2}, "ωB97M-V in C-PCM against ωB97M-V": {"on_each_member's_sign": {"agree": 3, "disagree": 0}, "on_each_pair's_order": {"agree": 3, "disagree": 0}, "mean_difference": -7.43, "mean_absolute_difference_as_percent_of_the_mean_size": 10.1, "mean_absolute_difference_in_changes_between_members_as_percent_of_their_mean_size": 1.2}}}]}